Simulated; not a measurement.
{"formula": "BiAlO3", "space_group": "C2/c", "property": "band gap", "method": {"name": "HSE06, without phonons or spin–orbit coupling, but for the values that name the coupling", "program": "dft", "known_error": "In our tests on 56 compounds of Tl, Pb or Bi, HSE06 without spin–orbit coupling missed the measured gap by 0.5 eV on average, and was usually too wide."}, "notes": ["HSE06's band edges were sought on its k-mesh, at points where the ground state's bands lie at or near their edges, and where its own levels pointed to a narrower gap. So a place that symmetry doesn't fix is usually taken from those bands, and is only rough.", "The change that spin–orbit coupling makes to the gap is from HSE06 made self-consistent with it.", "In our tests on 16 gaps under 4 eV, HSE06 with the coupling was 0.2 eV narrower than measured on average, and it can be 1 eV narrower in an ionic crystal.", "Coordinates of k are in the reciprocal axes of the conventional cell."], "caution": "The crystal's structure or ground state is in some doubt; see the notes after the results.", "values": {"band_gap_eV": 3.43, "gap_type": "indirect", "valence_top_at": "near k = (1, 0.2, 0)", "conduction_bottom_at": "zone-boundary point k = (1, 0, 0)", "least_direct_gap_eV": 3.48, "least_direct_gap_at": "zone-boundary point k = (1, 0, 0)", "band_gap_with_spin_orbit_eV": 3.03, "least_direct_gap_with_spin_orbit_eV": 3.07}, "structure": {"cell": {"a": 9.248, "b": 5.395, "c": 9.315, "beta": 108.83}, "sites": [["Bi", "8f", 0.132, 0.2108, 0.6316], ["Al", "4c", 0.25, 0.25, 0], ["Al", "4e", 0, 0.2484, 0.25], ["O", "8f", 0.096, 0.2114, 0.0964], ["O", "8f", 0.1396, 0.0214, 0.8518], ["O", "8f", 0.1453, 0.478, 0.3658]], "relaxed_in": "r²SCAN", "starting_structure": "a calculated one from the Alexandria database"}, "ground_state": {"method": "r²SCAN", "program": "dft", "energy_above_hull_meV_per_atom": 67, "band_gap_eV": 2.82, "band_gap_with_spin_orbit_eV": 2.42, "magnetic_order": "none"}, "notes_on_the_results": {"notes": ["At their nearest, the two edges' k-points lie 0.23 Å⁻¹ apart.", "The remaining notes are on the crystal's structure and ground state.", "Another structure of this formula, one built by analogy with a form of BiGaO₃, in space group Pcca, lies 21 meV per atom below the crystal.", "Another structure of this formula, a measured one (COD 4002369) in space group R3c, lies 14 meV per atom below the crystal."]}, "run_times": {"this_property": ["HSE06 single point with band energies, 2 runs (20 atoms): 17 s (18 k-points, bands at 2 k-points) and 24 s (50 k-points, bands at 5 k-points) on 16 vCPUs (AMD EPYC).", "HSE06+SOC single point with band energies (20 atoms, 18 k-points, bands at 2 k-points): 88 s on 16 vCPUs (AMD EPYC).", "Together these used 34 vCPU-minutes."]}}